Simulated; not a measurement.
{"fragment": "CH4", "formula": "CH4", "face": "IrAl(110)", "about": "Part of a network of reactions for the thermal atomic layer deposition of IrAl on itself. The slab was cut from the crystal at rev-vdW-DF2's lattice (a = 3.006 Å), and is 6.5 Å thick, with its lowest 50% of atoms held and Al and Ir outermost. In rev-vdW-DF2 it had the lowest surface energy, by only 1 to 3%, of 8 endings of 5 low-index faces that aren't polar, each in its smallest cell, at chemical potentials midway between those of the film's equilibria with its two neighbouring solids. In rev-vdW-DF2's tests of this slab with Cl, CO and an adatom, a finer k-mesh than the energies' moved an energy of adsorption by up to 0.04 eV (2.2%), a wider cell (where the site was the same) by 0.02 eV (1.0%), and more held layers by 0.08 eV (4.1%), where the percentages are of those energies' mean size.", "method": "Plane-wave PAW DFT. rev-vdW-DF2 made the structures and vibrations, from starts that learned potentials proposed, and r²SCAN+rVV10, optB88-vdW and RPBE are single points on those structures. optB88-vdW is close kin to rev-vdW-DF2, so their agreement shows little, and RPBE has no dispersion, so it binds large fragments too weakly. A star marks what is adsorbed. Each fragment is alone in its cell on a clean face, where a film that grows is crowded and rough. Energies are electronic, with no zero-point energy unless they say so. The slab is Al32Ir32, with its lowest 32 atoms held, in a cell of 1.02 nm² by 25 Å, with a dipole correction. Its k-mesh is 2×2 shifted for structures and 3×3 for energies, which are extrapolated from a Gaussian smearing of 0.2 eV. Each energy had a search for lower electronic states. rev-vdW-DF2's also tested for a magnet, and the other methods have spin only where it found one. Free molecules and solids were relaxed in rev-vdW-DF2 too, in cells and meshes of their own, and each method has one cutoff for them and the slab. Atoms count as bonded within 1.22 times the sum of their covalent radii plus 0.1 Å, and hollows of different stacking aren't told apart. Wavenumbers are with the slab held still, so by the reduced mass the stretch of a bond to one of its atoms is too low, by up to about half where that atom is much the lighter.", "search": "The learned potential PET-MAD relaxed 32 starts, which were made by docking it at random sites. It then tried 16 changes to the lowest. Another learned potential relaxed 96 more starts. DFT relaxed 5 of the proposed structures.", "known_errors": ["Against 9 binding energies of H, O and small molecules on Ru, Rh and Ir, derived from measurements, the mean absolute error was 0.33 eV (29% of the mean size) in rev-vdW-DF2, 0.49 (43%) in r²SCAN+rVV10, 0.33 (29%) in optB88-vdW and 0.29 (25%) in RPBE. In rev-vdW-DF2, all of them were too strong. RPBE's error is mostly that of NH₃ and two alkanes, which it binds too weakly or not at all. In rev-vdW-DF2, 7 differences between them of over 0.2 eV (0.61 on average) were 25% off, and 100% had the right sign. So rev-vdW-DF2 missed our pass mark (0.2 eV and 25%, with differences under 50% off and 85% right in sign). Trends between faces are barely tested. No measured case had a halogen, a precursor or a large ligand, or was on Mo or a compound.", "A random 75 early fragments were searched again, about three times as hard and from another seed. In rev-vdW-DF2 that found a state over 0.1 eV lower (3% of a mean formation energy) in 6 of them, by at most 0.8 eV. The larger ones among them had had about 50 to 65 starts on PET-MAD, where later ones have 112."], "adsorption_energy_eV": {"reaction": "CH4(g) → CH4*", "rev-vdW-DF2": -0.12, "r²SCAN+rVV10": -0.14, "optB88-vdW": -0.16, "RPBE": 0.05, "range": "0.21 eV, 179% of their mean size (0.04 eV without RPBE)", "signs": "differ, but only by RPBE's"}, "desorption": {"about": "Whole, by detailed balance with an ideal gas, assuming that every collision sticks with no barrier, on 15 sites a nm². It may react sooner. The adsorbate's atoms vibrate harmonically on a rigid slab, with imaginary modes and those under 50 cm⁻¹ raised to that, which understates the entropy of what is loosely bound.", "°C": [200, 300, 400], "rev-vdW-DF2_zero_point_change_on_adsorbing_eV": 0.02, "free_energy_of_adsorption_at_10_Pa_eV": {"rev-vdW-DF2": [0.69, 0.84, 0.99], "r²SCAN+rVV10": [0.67, 0.82, 0.97], "optB88-vdW": [0.65, 0.8, 0.95]}, "log10_rate_constant_per_s": {"rev-vdW-DF2": [11.6, 11.6, 11.6], "r²SCAN+rVV10": [11.4, 11.5, 11.5], "optB88-vdW": [11.2, 11.3, 11.4], "range": [0.4, 0.3, 0.2]}, "unbound_at_this_structure_or_too_weakly_bound_for_a_rate_in": ["RPBE"]}, "in_rev-vdW-DF2": {"bonded": "no bond to the slab", "bonds_to_the_slab_Å": "none, and the nearest contact is 3.28 Å", "own_bonds_Å": {"C1–H2": 1.1, "C1–H3": 1.1, "C1–H4": 1.1, "C1–H5": 1.1}, "bader_charge_e": -0.02, "bader_charges_e": {"C1": -0.01, "H2": 0.0, "H3": -0.0, "H4": -0.0, "H5": -0.01}, "work_function_eV": {"clean": 5.22, "with_it": 5.16}, "largest_move_of_a_slab_atom_Å": 0.01, "wavenumbers_cm-1": "26i 27 60 66 88 112 1285 1287 1291 1503 1505 2936 3040 3046 3055", "structure_Å": "C1 0.00 0.00 3.65; H2 0.04 -0.04 4.74; H3 -0.95 -0.41 3.29; H4 0.09 1.04 3.32; H5 0.83 -0.59 3.24"}, "run_times": ["a search for a fragment's poses with the learned potential PET-MAD (69 atoms): 105 s on 16 vCPUs (Intel Xeon).", "relaxations with a learned potential, and not DFT (69 atoms): 7 s on one shared H100.", "rev-vdW-DF2 relaxation of a slab, 6 runs (64 to 69 atoms): 18 to 211 s each on 16 vCPUs (AMD EPYC, Intel Xeon).", "rev-vdW-DF2 single point on a slab, with a search for lower electronic states, 3 runs (64 to 69 atoms): 13 to 393 s each on 16 vCPUs (AMD EPYC, Intel Xeon).", "r²SCAN+rVV10 single point on a slab, with a search for lower electronic states, 2 runs (64 to 69 atoms): 79 to 145 s each on 16 vCPUs (AMD EPYC, Intel Xeon).", "optB88-vdW single point on a slab, with a search for lower electronic states, 2 runs (64 to 69 atoms): 30 to 168 s each on 16 vCPUs (AMD EPYC, Intel Xeon).", "RPBE single point on a slab, with a search for lower electronic states, 2 runs (64 to 69 atoms): 19 to 34 s each on 16 vCPUs (AMD EPYC).", "rev-vdW-DF2 force constants of an adsorbate by finite differences in the DFT code (69 atoms): 552 s on 16 vCPUs (AMD EPYC)."]}